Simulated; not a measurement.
{"formula": "Cd2As3I", "space_group": "C2/c", "property": "band gap", "method": {"name": "HSE06, without phonons or spin–orbit coupling, but for the values that name the coupling", "program": "dft", "known_error": "In our tests on 150 semiconductors to which it gave 1 to 4 eV, HSE06 missed the measured gap by 0.3 eV on average, and was up to about 1 eV too narrow in ionic ones."}, "notes": ["HSE06's band edges were sought on its k-mesh, at points where the ground state's bands lie at or near their edges, and where its own levels pointed to a narrower gap. So a place that symmetry doesn't fix is usually taken from those bands, and is only rough.", "The change that spin–orbit coupling makes to the gap is from HSE06 made self-consistent with it.", "Coordinates of k are in the reciprocal axes of the conventional cell."], "structure": {"cell": {"a": 8.469, "b": 9.619, "c": 7.98, "beta": 100.77}, "sites": [["Cd", "8f", 0.2452, 0.1444, 0.2917], ["As", "4e", 0, 0.7903, 0.25], ["As", "8f", 0.1242, 0.0476, 0.9703], ["I", "4e", 0, 0.3733, 0.25]], "relaxed_in": "r²SCAN+rVV10", "starting_structure": "a measured one from the Crystallography Open Database"}, "values": {"band_gap_eV": 1.44, "gap_type": "indirect", "valence_top_at": "near k = (0.78, 0, −0.22)", "conduction_bottom_at": "near k = (0, 0.52, 0)", "least_direct_gap_eV": 1.84, "least_direct_gap_at": "near k = (0, 0.46, 0)", "band_gap_with_spin_orbit_eV": 1.44, "least_direct_gap_with_spin_orbit_eV": 1.81}, "ground_state": {"method": "r²SCAN+rVV10", "program": "dft", "energy_above_hull_meV_per_atom": 0, "band_gap_eV": 1.11, "band_gap_with_spin_orbit_eV": 1.11, "magnetic_order": "none"}, "run_times": {"this_property": ["HSE06 single point with band energies, 2 runs (12 atoms): 28 s (18 k-points, bands at 3 k-points) and 68 s (63 k-points, bands at 8 k-points) on 16 vCPUs (AMD EPYC).", "HSE06+SOC single point with band energies (12 atoms, 18 k-points, bands at 3 k-points): 2.1 min on 32 vCPUs (AMD EPYC).", "Together these used 94 vCPU-minutes."]}}